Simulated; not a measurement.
{"material": "amorphous SiO₂/largely crystalline HfO₂ with an oxide layer of 75% Dy and 25% Zr", "family": "dipole layers between amorphous silica and largely crystalline hafnia", "design": {"dopant": "Dy", "codopant": "Zr", "share": 25}, "added_cations_1e14_per_cm2": {"Dy": 5.44, "Zr": 1.81}, "method": "Learned potentials made this structure. NEP89 quenched the two films, and PET-MAD relaxed them, and then, with every mass set to 25 u, melted the middle of the stack at 5000 K, held it at 3200 K for 4.5 ps, cooled it to 1400 K in 9 ps and then to 100 K, and relaxed it. r²SCAN in our DFT code at 500 eV (PAW, Γ point, dipole correction) then relaxed it for up to 12 steps, towards 0.12 eV/Å. Atoms tagged 0 stayed where the potentials put them, and those tagged 2 moved as one body. The undoped stacks' and crystalline oxides' values were calculated beforehand in our DFT code, with the same PAW files. A threshold shift is the vacuum step of a blank, which is the same stack with a layer of HfO₂, less this stack's. The learned potential is poor for open 4f shells, so it melted Y in place of Dy, and only the DFT relaxation tells the two apart. There Dy is trivalent, with its 4f electrons held in the core, so their levels are left out of the gap.", "check_against_measurements": "This method missed its check: for six elements, differences between mean shifts were 0.32 V off, where 0.25 was allowed and predicting no change gives 0.44. That supports a large change's direction, and not its size. The other quantities are unchecked. Measured with Dy alone, in other stacks: about −0.25 V from a 1 nm cap, of which an unknown share reached the interface (Van Elshocht et al., Journal of Vacuum Science and Technology B 27, 209, 2009). No measured shift was compared for Zr.", "limits": "There is no silicon channel, gate metal or fixed charge, and the layer was put at the interface by hand. The potentials have no explicit long-range electrostatics. PET-MAD's energies favour large dipoles more than r²SCAN's do, so it probably exaggerates differences between layers. The slab's free faces can set its gap. The melt's height is fixed by an assumed volume for each oxide, which the added thickness mostly repeats.", "note": "This is one small glass. Its step scatters from glass to glass by 0.6 to 1.2 V, depending on the layer, so only the mean of many is a prediction. A state's shares are as our DFT code divides it among the atoms, and another division would give other shares.", "caution": "Some of these results are doubtful; see the notes after them.", "zero_of_the_shifts": "The blank only adds HfO₂ to HfO₂, which should shift nothing, yet its vacuum step lies 0.26 ± 0.05 V from that of the stack with no layer, for an unknown cause. So the zero of these shifts is unsure by about that much, and those from the blank were mostly more negative than the measured ones.", "threshold_shift_of_all_cells_V": {"mean": -0.361, "standard_error": 0.074, "cells": 127, "mean_from_the_stack_with_no_layer": -0.1}, "r2SCAN": {"vacuum_step_hafnia_less_silica_eV": -2.257, "slab_gap_eV": 3.998, "highest_filled_state_shares": {"O": 0.96, "Si": 0.03, "Hf": 0.0, "Dy": 0.0, "Zr": 0.01}, "lowest_empty_state_shares": {"O": 0.41, "Si": 0.0, "Hf": 0.59, "Dy": 0.01, "Zr": 0.0}, "threshold_shift_V": 0.639, "largest_force_left_eV_per_angstrom": 0.112, "dopants": {"Dy": {"effective_coordination_number": 5.03, "oxygen_bond_angstrom": 2.272, "share_of_its_oxygens_on_Si": 0.2, "share_of_its_oxygens_on_Hf": 0.76}, "Zr": {"effective_coordination_number": 4.72, "oxygen_bond_angstrom": 2.039, "share_of_its_oxygens_on_Si": 0.5, "share_of_its_oxygens_on_Hf": 0.25}}, "Si_O_Si_bridges": 43, "oxygens_on_one_Si": 10, "O_O_bonds": 0}, "structure_from_the_learned_potentials": {"cell_angstrom": [10.5, 10.5, 29.0], "elements": "O O O O Si O Si O O O O O Si O O Si Si Si O Si Si O O O Si O Si O O Si O O O Si O O O O O Si Si O O Si O O O O O Si Si O O O O O O Si Si O Si O O O Si Si O O Si O O Si O O Hf Hf O O O O O O O O O Hf Hf O Hf O Hf Hf Hf Hf O O Hf O Hf O O O O O O O O Hf Hf O Hf Hf Hf O O O Hf O O O O O O Hf O Hf O O O O O O Hf Hf O O O Hf O O O O Hf Hf Dy Zr O Dy Dy O Dy O Dy Zr O O O O O O Dy O O O O", "tags": "101100001101111010111001000011101101111100010001011101000000111001010010112112121122211212111222212212111212222211222221211211111212212111122212111111111111111111111", "positions_angstrom": [[4.108, 8.402, 10.178], [8.443, 6.073, 7.714], [7.205, 7.653, 19.016], [5.164, 9.99, 11.809], [9.724, 2.888, 8.195], [2.887, 0.908, 7.899], [4.263, 3.494, 6.867], [10.034, 6.24, 5.704], [0.434, 9.798, 9.95], [0.677, 1.724, 11.1], [4.219, 4.968, 6.2], [10.007, 6.561, 10.029], [3.717, 1.727, 9.073], [4.337, 5.855, 10.462], [0.763, 6.569, 12.347], [7.697, 0.242, 5.725], [10.161, 0.717, 10.399], [8.454, 5.959, 6.08], [6.533, 1.546, 11.268], [0.926, 6.197, 10.767], [4.726, 5.898, 12.026], [3.634, 6.554, 8.062], [2.22, 6.694, 5.898], [7.752, 0.909, 13.569], [1.938, 1.7, 6.813], [7.77, 4.581, 5.49], [6.352, 8.117, 5.984], [4.83, 7.526, 5.84], [7.904, 5.11, 10.288], [5.871, 0.266, 10.544], [7.696, 3.437, 12.472], [3.028, 2.708, 6.111], [8.902, 8.699, 8.733], [9.023, 5.589, 9.176], [8.655, 2.882, 7.008], [9.379, 1.678, 9.295], [4.521, 7.433, 12.636], [6.306, 5.66, 12.319], [3.224, 2.037, 10.556], [6.886, 2.064, 12.749], [7.491, 9.409, 8.368], [9.236, 10.458, 5.281], [0.541, 7.594, 7.799], [9.197, 0.199, 13.166], [6.641, 9.567, 5.252], [3.904, 3.24, 8.46], [10.012, 4.357, 8.83], [6.906, 9.776, 9.816], [6.643, 8.289, 7.567], [3.536, 6.989, 9.608], [7.716, 4.964, 11.916], [2.675, 9.336, 12.442], [7.672, 0.173, 7.359], [9.136, 0.151, 11.544], [0.144, 10.117, 7.566], [0.609, 8.67, 5.397], [5.844, 3.1, 6.696], [0.024, 8.908, 8.647], [0.727, 7.261, 6.198], [7.322, 1.73, 5.172], [10.392, 5.598, 13.327], [1.468, 4.7, 10.657], [1.993, 7.153, 10.048], [1.306, 0.767, 5.641], [0.179, 10.134, 5.936], [4.015, 8.818, 11.783], [0.671, 2.4, 7.614], [1.372, 8.604, 15.843], [3.73, 6.478, 6.465], [7.495, 7.1, 5.438], [5.019, 0.798, 9.281], [7.357, 3.101, 6.079], [9.834, 5.389, 20.115], [3.736, 5.691, 15.514], [7.356, 7.156, 23.399], [3.738, 3.786, 19.702], [2.047, 5.032, 19.878], [8.504, 1.906, 23.827], [0.624, 6.905, 18.239], [8.83, 3.658, 22.014], [7.355, 3.429, 18.274], [3.506, 0.507, 18.014], [3.254, 5.403, 23.825], [0.856, 3.654, 21.821], [0.817, 8.906, 23.78], [2.256, 2.095, 17.26], [0.406, 2.74, 14.721], [8.505, 8.904, 23.827], [0.414, 3.613, 19.7], [6.104, 3.658, 21.815], [5.147, 0.766, 15.143], [2.801, 0.369, 19.833], [1.737, 7.11, 19.823], [7.356, 3.656, 23.401], [3.26, 8.91, 23.824], [6.063, 8.908, 23.768], [4.696, 8.908, 22.294], [4.828, 5.445, 20.158], [9.947, 8.907, 22.305], [3.259, 1.907, 23.823], [3.462, 3.819, 17.808], [3.575, 3.656, 22.006], [7.442, 8.154, 15.73], [2.537, 2.497, 13.529], [1.971, 3.744, 15.636], [3.58, 7.157, 22.014], [4.048, 2.151, 15.934], [4.695, 1.908, 22.294], [7.359, 0.155, 23.401], [0.815, 1.908, 23.782], [9.947, 1.907, 22.306], [2.109, 3.655, 23.404], [7.12, 9.195, 17.396], [1.0, 0.619, 18.456], [8.828, 7.16, 22.009], [6.059, 5.407, 23.771], [2.109, 7.156, 23.405], [6.106, 7.155, 21.813], [0.858, 7.159, 21.82], [5.278, 8.111, 17.344], [3.579, 0.159, 22.007], [9.931, 8.667, 20.172], [2.097, 9.052, 19.591], [2.114, 0.156, 23.406], [0.396, 4.056, 13.134], [5.218, 7.323, 19.35], [1.334, 1.192, 15.779], [0.73, 3.545, 17.796], [2.171, 2.364, 19.802], [0.811, 5.411, 23.773], [7.832, 0.238, 18.851], [8.501, 5.409, 23.824], [4.693, 5.406, 22.296], [7.986, 4.327, 16.653], [6.063, 1.909, 23.768], [3.291, 6.977, 18.458], [4.639, 8.97, 20.178], [9.141, 7.012, 18.975], [9.671, 1.948, 20.128], [8.832, 0.156, 22.015], [0.858, 0.155, 21.825], [6.107, 0.156, 21.814], [9.797, 10.38, 19.132], [9.943, 5.41, 22.3], [2.069, 5.443, 16.994], [3.776, 3.77, 14.607], [10.438, 1.164, 13.585], [1.629, 10.033, 14.184], [7.108, 2.045, 19.791], [3.839, 9.808, 15.182], [5.623, 6.877, 15.32], [9.663, 9.353, 13.946], [9.741, 7.91, 15.66], [1.965, 3.057, 11.662], [6.433, 0.303, 16.479], [8.85, 5.727, 12.774], [3.888, 4.747, 12.783], [0.007, 6.035, 14.866], [6.485, 4.99, 15.594], [4.752, 1.995, 20.156], [3.035, 8.979, 17.161], [5.586, 2.255, 13.73], [9.217, 3.228, 15.583], [8.804, 6.029, 17.285], [9.231, 8.914, 17.676]]}, "structure_after_r2SCAN": {"cell_angstrom": [10.5, 10.5, 29.0], "elements": "O O O O Si O Si O O O O O Si O O Si Si Si O Si Si O O O Si O Si O O Si O O O Si O O O O O Si Si O O Si O O O O O Si Si O O O O O O Si Si O Si O O O Si Si O O Si O O Si O O Hf Hf O O O O O O O O O Hf Hf O Hf O Hf Hf Hf Hf O O Hf O Hf O O O O O O O O Hf Hf O Hf Hf Hf O O O Hf O O O O O O Hf O Hf O O O O O O Hf Hf O O O Hf O O O O Hf Hf Dy Zr O Dy Dy O Dy O Dy Zr O O O O O O Dy O O O O", "tags": "101100001101111010111001000011101101111100010001011101000000111001010010112112121122211212111222212212111212222211222221211211111212212111122212111111111111111111111", "positions_angstrom": [[4.147, 8.487, 10.126], [8.443, 6.073, 7.714], [7.024, 7.85, 18.766], [5.162, 10.08, 11.788], [9.724, 2.888, 8.195], [2.887, 0.908, 7.899], [4.263, 3.494, 6.867], [10.034, 6.24, 5.704], [0.446, 9.802, 9.943], [0.678, 1.741, 11.047], [4.219, 4.968, 6.2], [10.059, 6.585, 9.996], [3.735, 1.72, 9.049], [4.44, 5.958, 10.396], [0.799, 6.623, 12.308], [7.697, 0.242, 5.725], [10.166, 0.728, 10.348], [8.454, 5.959, 6.08], [6.533, 1.639, 11.171], [0.98, 6.24, 10.728], [4.772, 5.98, 11.961], [3.634, 6.554, 8.062], [2.22, 6.694, 5.898], [7.687, 0.991, 13.466], [1.938, 1.7, 6.813], [7.77, 4.581, 5.49], [6.352, 8.117, 5.984], [4.83, 7.526, 5.84], [7.936, 5.198, 10.297], [5.892, 0.319, 10.499], [7.72, 3.525, 12.422], [3.028, 2.708, 6.111], [8.902, 8.702, 8.74], [9.051, 5.615, 9.162], [8.655, 2.882, 7.008], [9.361, 1.678, 9.266], [4.546, 7.518, 12.598], [6.339, 5.77, 12.316], [3.252, 1.987, 10.542], [6.862, 2.174, 12.65], [7.491, 9.409, 8.368], [9.236, 10.458, 5.281], [0.541, 7.594, 7.799], [9.115, 0.269, 13.062], [6.641, 9.567, 5.252], [3.904, 3.24, 8.46], [10.012, 4.357, 8.83], [6.91, 9.78, 9.822], [6.643, 8.289, 7.567], [3.578, 7.062, 9.574], [7.742, 5.063, 11.913], [2.655, 9.385, 12.346], [7.672, 0.173, 7.359], [9.093, 0.184, 11.453], [0.144, 10.117, 7.566], [0.609, 8.67, 5.397], [5.844, 3.1, 6.696], [0.024, 8.908, 8.647], [0.727, 7.261, 6.198], [7.322, 1.73, 5.172], [10.425, 5.664, 13.28], [1.534, 4.751, 10.6], [2.049, 7.226, 10.06], [1.306, 0.767, 5.641], [0.179, 10.134, 5.936], [4.017, 8.902, 11.722], [0.671, 2.4, 7.614], [1.254, 8.668, 15.67], [3.73, 6.478, 6.465], [7.495, 7.1, 5.438], [5.052, 0.809, 9.215], [7.357, 3.101, 6.079], [9.647, 5.595, 19.869], [3.55, 5.893, 15.278], [7.17, 7.373, 23.137], [3.556, 4.017, 19.438], [1.86, 5.226, 19.665], [8.318, 2.124, 23.565], [0.417, 7.107, 17.996], [8.644, 3.875, 21.752], [7.189, 3.631, 18.04], [3.329, 0.689, 17.839], [3.068, 5.62, 23.563], [0.67, 3.871, 21.56], [0.631, 9.123, 23.518], [2.144, 2.307, 17.08], [0.258, 2.826, 14.615], [8.319, 9.122, 23.566], [0.242, 3.816, 19.425], [5.919, 3.876, 21.553], [4.959, 0.926, 14.913], [2.572, 0.552, 19.623], [1.565, 7.281, 19.555], [7.17, 3.874, 23.139], [3.074, 9.127, 23.562], [5.878, 9.125, 23.507], [4.51, 9.126, 22.032], [4.654, 5.662, 19.905], [9.762, 9.124, 22.043], [3.073, 2.124, 23.561], [3.287, 4.078, 17.561], [3.389, 3.874, 21.744], [7.294, 8.285, 15.501], [2.57, 2.555, 13.419], [1.862, 3.86, 15.431], [3.394, 7.374, 21.752], [3.98, 2.321, 15.82], [4.509, 2.126, 22.032], [7.173, 0.372, 23.139], [0.629, 2.125, 23.52], [9.761, 2.125, 22.044], [1.923, 3.872, 23.142], [6.953, 9.349, 17.132], [0.808, 0.833, 18.262], [8.642, 7.377, 21.747], [5.873, 5.624, 23.509], [1.923, 7.374, 23.143], [5.92, 7.372, 21.551], [0.672, 7.376, 21.558], [5.104, 8.282, 17.083], [3.393, 0.376, 21.745], [9.711, 8.888, 19.923], [1.888, 9.242, 19.328], [1.928, 0.373, 23.144], [0.376, 4.122, 13.037], [5.04, 7.52, 19.095], [1.241, 1.312, 15.639], [0.55, 3.754, 17.531], [1.995, 2.58, 19.514], [0.625, 5.628, 23.511], [7.635, 0.441, 18.578], [8.316, 5.626, 23.562], [4.507, 5.623, 22.034], [7.79, 4.512, 16.41], [5.877, 2.126, 23.506], [3.106, 7.181, 18.215], [4.447, 9.167, 19.911], [8.954, 7.204, 18.755], [9.472, 2.17, 19.876], [8.646, 0.374, 21.753], [0.672, 0.373, 21.563], [5.921, 0.373, 21.552], [9.599, 10.583, 18.863], [9.757, 5.627, 22.038], [1.794, 5.705, 16.589], [3.716, 3.936, 14.513], [10.342, 1.249, 13.48], [1.536, 10.126, 14.036], [6.919, 2.228, 19.539], [3.65, 9.971, 15.011], [5.426, 7.085, 15.051], [9.575, 9.425, 13.837], [9.61, 8.003, 15.512], [1.99, 3.072, 11.579], [6.252, 0.432, 16.211], [8.86, 5.827, 12.811], [3.901, 4.835, 12.67], [0.082, 6.093, 14.833], [6.242, 5.155, 15.404], [4.592, 2.238, 19.908], [2.882, 9.165, 16.996], [5.547, 2.411, 13.588], [9.048, 3.389, 15.385], [8.61, 6.208, 17.051], [9.064, 9.102, 17.428]]}, "notes_on_the_results": {"known_limit": "Where our DFT code holds a lanthanide's 4f shell in the core, it uses pslibrary's PAW files with an added f projector. That projector was set by agreement with VASP, so a repeat in VASP isn't wholly independent. "}, "run_times": ["melt and quench of 2 cells with the learned potential PET-MAD, 64 runs (165 atoms): 3,005 to 5,240 s each on 4 vCPUs (AMD EPYC).", "r²SCAN relaxation in our DFT code, 128 runs (165 atoms): 149 to 958 s each on 16 vCPUs (AMD EPYC, Intel Xeon).", "HSE06 single point in our DFT code, 4 runs (165 atoms): 611 to 1,019 s each on 16 vCPUs (AMD EPYC, Intel Xeon)."]}